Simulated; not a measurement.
{"formula": "Ca2AuZn", "space_group": "Amm2", "property": "Bader charges", "method": {"name": "r²SCAN, with Bader's analysis of the density", "program": "our DFT code", "known_error": "In our tests on over 100 crystals, our DFT code's and VASP's mean charges of an element differed by 0.01 e in the median, and by about 0.3 e at most, in perchlorates, where our DFT code's match a calculation with all the electrons."}, "notes": ["A Bader charge is not an oxidation state: in a salt it's usually smaller, and in an alloy it also counts how the atoms share the space.", "Our own script averages the atoms' charges, and gives any maximum of the density on a bond between two like atoms of a non-metal or metalloid to those atoms.", "Electrons between the atoms, as in an electride, count as an atom's unless the density has a maximum there.", "The values leave out spin–orbit coupling."], "structure": {"cell": {"a": 4.409, "b": 4.196, "c": 11.094}, "sites": [["Ca", "2a", 0, 0, 0], ["Ca", "2b", 0.5, 0, 0.2879], ["Au", "2a", 0, 0, 0.7123], ["Zn", "2b", 0.5, 0, 0.5788]], "relaxed_in": "r²SCAN", "starting_structure": "a calculated one from the Alexandria database"}, "values": {"mean_charges_e": {"Ca": 1.35, "Au": -1.75, "Zn": -0.95}, "mean_basin_volumes_Å3": {"Ca": 15.9, "Au": 39.1, "Zn": 31.6}}, "ground_state": {"method": "r²SCAN", "program": "our DFT code", "energy_above_hull_meV_per_atom": 21, "magnetic_order": "none"}, "run_times": {"this_property": ["Our DFT code, r²SCAN single point with Bader charges (4 atoms, 2,112 k-points): 75 s on 4 vCPUs (AMD EPYC)."]}}